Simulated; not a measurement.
{"formula": "RuIrS4", "space_group": "P2_1/c", "property": "electric field gradients and quadrupole couplings", "method": {"name": "r²SCAN", "program": "dft", "known_error": "These runs use the DFT code's usual PAW data, as the ground state did."}, "notes": ["The gradients are for atoms at rest. Vzz is the tensor's principal value of largest size. A coupling is the size of eQVzz/h, for the isotope's tabulated quadrupole moment Q (Stone, IAEA, INDC(NDS)-0833, 2021). A site's number counts its element's sites in the structure's order.", "Spin–orbit coupling is left out, which can move the gradients at and beside Ir. In our tests it moved some heavy elements' by next to nothing, and Bi's in Bi₂Se₃ by over half.", "The gradients are those of the magnetic state, whose order, uneven filling of the orbitals or slight distortion can give a site a gradient or an asymmetry that the structure's symmetry forbids. Where it makes a site's atoms differ, the largest is given. An NQR line leaves out the hyperfine field of that order, which would split it."], "caution": "Some of these results are doubtful; see the notes after them.", "values": {"sites": {"Ru": {"Vzz_1e21_V_per_m2": -4.09, "asymmetry": 0.38, "isotope": "101Ru", "quadrupole_coupling_size_MHz": 45.5, "highest_NQR_line_MHz": 13.3}, "Ir": {"Vzz_1e21_V_per_m2": 5.54, "asymmetry": 0.54, "Vzz_axis": "towards a neighbouring S", "isotope": "191Ir", "quadrupole_coupling_size_MHz": 109, "highest_NQR_line_MHz": 57.2}, "S1": {"Vzz_1e21_V_per_m2": 10.5, "asymmetry": 0.47, "isotope": "33S", "quadrupole_coupling_size_MHz": 17.6, "highest_NQR_line_MHz": 9.14}, "S2": {"Vzz_1e21_V_per_m2": 2.47, "asymmetry": 0.98, "isotope": "33S", "quadrupole_coupling_size_MHz": 4.15, "highest_NQR_line_MHz": 2.39}}}, "structure": {"cell": {"a": 5.667, "b": 5.665, "c": 5.673, "beta": 90.51}, "sites": [["Ru", "2a", 0, 0, 0], ["Ir", "2d", 0.5, 0, 0.5], ["S", "4e", 0.1177, 0.1204, 0.6203], ["S", "4e", 0.3706, 0.6266, 0.6274]], "relaxed_in": "r²SCAN", "starting_structure": "a calculated one from the Alexandria database"}, "ground_state": {"method": "r²SCAN", "program": "dft", "energy_above_hull_meV_per_atom": 71, "magnetic_order": "ferromagnetic", "kind_of_order_is_decided_in_this_method": false}, "notes_on_the_results": {"notes": ["By Löwdin's projections in the DFT code, Ir's d orbitals hold 7.83 electrons, and dxy + dx²−y² − (dxz + dyz)/2 − dz² is +0.03, with z along the axis of Vzz. These counts move charge from anions to cations, so they compare only between sites with like neighbours, and to about 0.03 electron. A positive imbalance makes Vzz more positive, but uneven p orbitals, which aren't counted, often outweigh it.", "The gradient at Ir is less sure than the known error says.", "At Ru, S1 and S2, a coarser mesh of k-points may change the gradient by up to a quarter, or by 0.04 × 10²¹ V/m² where it is small.", "Where the asymmetry is near 1, Vzz's sign and axis say little.", "The remaining notes are on the crystal's structure and ground state.", "The magnetic order is undecided, since no order with opposed spins was tried. DFT often gives a metal weak moments that the real one lacks, so this one's may not be real."]}, "run_times": {"this_property": ["r²SCAN single point with electric field gradients (12 atoms, 1,008 k-points, spin-polarised): 1.9 min on 16 vCPUs (Intel Xeon).", "r²SCAN single point with electric field gradients on a coarser k-mesh as a check (12 atoms, 490 k-points, spin-polarised): 51 s on 16 vCPUs (Intel Xeon).", "r²SCAN single point (12 atoms, 490 k-points, spin-polarised): 63 s on 16 vCPUs (AMD EPYC).", "Together these used 60 vCPU-minutes."]}}